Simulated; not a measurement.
{"formula": "Ag2RuF6", "space_group": "P4_2/mnm", "property": "electronic permittivity and Born charges", "method": {"name": "HSE06 perturbation theory, with the ions held, on the structure from r²SCAN, in its magnetic order", "program": "dft", "known_error": "In our tests of HSE06 on 15 magnetic insulators, beside four in which it gave no value or didn't finish, the electronic permittivity was typically 6% from the measured one, and no crystal's mean error was much over 10%, except in two compounds of Eu, whose values were 20 and 51% too high, but no tested crystal had a moment on a 4d or 5d metal."}, "notes": ["The indices and the reflectance, at normal incidence, hold well below the gap and above the vibrations, and the polarisability is by Clausius and Mossotti's relation. A single permittivity is a mean over directions, and the single index and the reflectance follow from the mean electronic permittivity. The principal indices are listed lowest first, and the birefringence is their spread.", "Tensors have x along a and y in the plane of a and b, and a Born tensor is that of the atom at its site's listed position, with a row for each direction of the field. An element's sites are numbered in the structure's order.", "The remaining notes are on the crystal's structure and ground state.", "r²SCAN can choose the wrong magnetic order, or give one to a crystal that really has none."], "caution": "Some of these results are doubtful; see the notes after them.", "values": {"electronic_permittivity": 2.82, "refractive_index": 1.68, "principal_refractive_indices": [1.678, 1.678, 1.683], "birefringence": 0.004, "reflectance_below_the_gap": 0.064, "electronic_polarisability_Å3_per_formula_unit": 12.7, "electronic_permittivity_tensor": [[2.82, 0, 0], [0, 2.82, 0], [0, 0, 2.83]], "born_charges_e": [{"site": "Ag", "mean": 1.4, "tensor": [[1.34, 0.15, 0], [0.15, 1.34, 0], [0, 0, 1.53]]}, {"site": "Ru", "mean": 4.03, "tensor": [[4.04, 0.75, 0], [0.75, 4.04, 0], [0, 0, 4.02]]}, {"site": "F1", "mean": -1.17, "tensor": [[-1.45, -0.99, 0], [-0.99, -1.45, 0], [0, 0, -0.62]]}, {"site": "F2", "mean": -1.12, "tensor": [[-0.95, -0.43, -0.48], [-0.43, -0.95, -0.48], [-0.41, -0.41, -1.46]]}]}, "structure": {"cell": {"a": 5.153, "c": 10.57}, "sites": [["Ag", "4e", 0, 0, 0.3356], ["Ru", "2a", 0, 0, 0], ["F", "4f", 0.2596, 0.2596, 0], ["F", "8j", 0.3202, 0.3202, 0.3627]], "relaxed_in": "r²SCAN", "starting_structure": "a calculated one from the Open Quantum Materials Database"}, "ground_state": {"method": "r²SCAN", "program": "dft", "energy_above_hull_meV_per_atom": 0, "magnetic_order": "ferromagnetic", "kind_of_order_is_decided_in_this_method": false}, "notes_on_the_results": {"notes": ["Where the gap without exact exchange is narrow or closed, as it is here, HSE06's electronic permittivity can be far off.", "The structure's stability wasn't tested in HSE06. In r²SCAN a vibration at Γ is imaginary, at 40i cm⁻¹.", "The remaining notes are on the crystal's structure and ground state.", "The magnetic order is undecided, since the lowest states are too close to rank with confidence.", "The gap depends on the order: in r²SCAN and on the same k-points, another state, with opposed spins and no net moment, has a gap that is 0.09 eV wider.", "Without a U, the gap in r²SCAN of a compound with moments on an open d shell can be several times too narrow.", "The ground state leaves out spin–orbit coupling, which is strong on Ru, and can change or remove the moments, and with them the order and any gap."]}, "run_times": {"this_property": ["HSE06 single point (18 atoms, 32 k-points, spin-polarised): 33 s on 16 vCPUs (Intel Xeon).", "HSE06 DFPT permittivity and Born charges with their ground state (18 atoms, 32 k-points, further k-points of its own for the field's response, spin-polarised): 5.7 min on 32 vCPUs (AMD EPYC).", "Together these used 3.2 vCPU-hours."]}}